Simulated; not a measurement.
{"formula": "CaAg8In4", "space_group": "I4/mmm", "property": "Bader charges", "method": {"name": "r²SCAN, with Bader's analysis of the density", "program": "our DFT code", "known_error": "In our tests on over 100 crystals, our DFT code's and VASP's mean charges of an element differed by 0.01 e in the median, and by about 0.3 e at most, in perchlorates, where our DFT code's match a calculation with all the electrons."}, "notes": ["Sites are numbered by element in the order of the structure's list, and are given only where an element's atoms differ by 0.05 e or more.", "A Bader charge is not an oxidation state: in a salt it's usually smaller, and in an alloy it also counts how the atoms share the space.", "Our own script averages the atoms' charges, and gives any maximum of the density on a bond between two like atoms of a non-metal or metalloid to those atoms.", "Electrons between the atoms, as in an electride, count as an atom's unless the density has a maximum there."], "structure": {"cell": {"a": 9.617, "c": 5.757}, "sites": [["Ca", "2a", 0, 0, 0], ["Ag", "8i", 0.3509, 0, 0], ["Ag", "8j", 0.2859, 0.5, 0], ["In", "8f", 0.25, 0.25, 0.25]], "relaxed_in": "r²SCAN", "starting_structure": "a calculated one from the Alexandria database"}, "values": {"mean_charges_e": {"Ca": 1.45, "Ag": -0.27, "In": 0.18}, "charges_of_unlike_sites_e": {"Ag1": -0.21, "Ag2": -0.33}, "mean_basin_volumes_Å3": {"Ca": 15.5, "Ag": 21.3, "In": 20.1}}, "ground_state": {"method": "r²SCAN", "program": "our DFT code", "energy_above_hull_meV_per_atom": 80, "magnetic_order": "none"}, "run_times": {"this_property": ["Our DFT code, r²SCAN single point with Bader charges (13 atoms, 320 k-points): 50 s on 4 vCPUs (Intel Xeon)."]}}